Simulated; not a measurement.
{"title": "Surface group's replacement, on α-cristobalite SiO₂(101) with 4.9 NH₂ per nm²: H₂S replaces a surface NH₂ with SH, releasing NH₃", "sort": "surface group's replacement", "process": "Steps of this sort occur in a surface's treatment before or during atomic layer deposition. These molecules and this surface are one of many combinations that were calculated for comparison, and need not be a working process.", "equation": "NH₂* + H₂S → SH* + NH₃", "notation": "A star marks what is bound to the surface.", "surface": "α-cristobalite SiO₂(101) with 4.9 NH₂ per nm²", "molecules": ["H₂S, hydrogen sulfide", "NH₃, ammonia"], "series": [{"series": "on several surfaces: H₂S replaces a surface NH₂ with SH, releasing NH₃", "what_changes": "the surface", "here": "α-cristobalite SiO₂(101) with 4.9 NH₂ per nm²"}, {"series": "on α-cristobalite SiO₂(101) with 4.9 NH₂ per nm²: HY replaces a surface NH₂ with Y, releasing NH₃", "what_changes": "the molecule HY", "here": "H₂S"}], "method": {"slab": "The slab was cut from the bulk crystal, with two sheets of tetrahedra. Its lowest layers are held at the bulk's places, and their cut bonds are capped with H. Its top was annealed with the learned potential PET-MAD-S 1.6, and r²SCAN+rVV10 then chose among several forms. The cell has r²SCAN+rVV10's own lattice constants. Its top sheet keeps the crystal's tilts. In r²SCAN+rVV10 another pattern of tilts is lower, by 9 meV for each NH₂. For this record DFT relaxed all but the 40 held atoms of the slab's 120 (Si₃₂N₈H₂₄O₅₆), in a periodic cell of 12.86 by 12.86 Å at 99° (1.63 nm²) that is 22.5 Å high. Any DFT that went into making the slab beforehand, as for its lattice constants, was done in our DFT code, another plane-wave PAW code.", "dft": "Plane-wave PAW DFT in VASP 6.6.1, with a cutoff of 500 eV, the Γ point alone, Gaussian smearing of 0.01 eV and a dipole correction. Each gas is one molecule in a box, at the same cutoff. The PAW datasets are VASP's H_GW, N_GW_new, O_GW_new, S_h and Si, whose projectors are applied in real space on slabs. Structures were converged on r²SCAN+rVV10's own forces, to 0.03 eV/Å unless a doubt says otherwise, by our optimiser, in which a learned potential only chooses the next point. Each energy is then a single point from a fresh start, with its total moment held at a whole number. Where a closed shell on a slab had orbitals that polarise easily, or a narrow gap, a start with opposed moments was tried too, and a triplet if that won, if the gap was narrow or, in r²SCAN+rVV10, if one atom had filled and empty levels close together. A molecule with a small gap was tried at other total moments. Other methods began from r²SCAN+rVV10's moments, and on a slab kept an open shell's total. The lowest state is given, and that search can miss a lower one. The values in HSE06-D3(BJ), rev-vdW-DF2 and RPBE are such single points on r²SCAN+rVV10's structures, and not those methods' own minima or saddles. RPBE has no dispersion term, so can put a state that dispersion binds, as it does a large adsorbed molecule, far too high. Short launches in RPBE start each run, seed its spins, and print the charges of r²SCAN+rVV10's orbitals, which they then hold still. Their energies and forces, of which VASP can warn, aren't used.", "search": "Paths were searched with the potential PET-MAD (PET-MAD-S 1.6, learned from r²SCAN without spin), with D3(BJ) added. From 4 choices of reacting atoms it relaxed 203 poses with the bonds half made, tried to climb from 26 of them to saddles, and drove the bonds from 20 other starts, and found 15 paths, repeats included. The choices were of these sorts: in place of an NH₂ bonded to one Si, with the molecule's hydrogen going straight to the NH₂; in place of an NH₂ bonded to one Si, with the molecule's proton passed on by an NH₂ bonded to one Si. A second learned potential made 140 further searches for saddles and relaxed 200 poses of the adsorbed gas. 4 of the lowest paths were then tried in DFT. The record gives one that runs downhill from the gas if there is one, and otherwise the lowest, preferring those without side reactions. Each saddle has a negative curvature in DFT, and was followed down on both sides. A lower path, or another reaction altogether, may exist. Any barrier between the gas and the path's start wasn't searched for in DFT.", "clusters": "A value “on a cluster” is the slab's in HSE06-D3(BJ), plus the named method's less HSE06-D3(BJ)'s on H7NO3SSi, which is cut from each structure around the reacting atoms, with H on its 3 cut bonds. A gas is its own cluster. Those runs are PySCF's, all-electron and scalar-relativistic (X2C), with density fitting and no counterpoise correction. The functionals are in x2c-TZVPPall with added diffuse functions, and the VV10 and rVV10 terms are evaluated on densities that were converged without them. CCSD(T) is on restricted Hartree–Fock orbitals in x2c-TZVPPall, with a frozen core, and without the empty natural orbitals that MP2 and HSE06 hardly fill. MP2 adds those orbitals and the step to x2c-QZVPPall with diffuse functions, without extrapolating. Whatever the cluster leaves out, such as most of a molecule's binding by dispersion, stays the hybrid's. As a test of the cut, the change from r²SCAN+rVV10 to HSE06-D3(BJ) in the barrier differs by 0.02 eV between cluster and slab, or 2% of that value. In six other cases, ωB97M-V's values on a cluster lay a mean 0.07 eV (6%) from its values on the whole slab in our DFT code, mostly binding more, and 0.19 eV (25%) for one adsorption.", "zero_point_terms": "They are harmonic, from the vibrations of 10 atoms at and around the reacting bonds, with all the others held. Each is for r²SCAN+rVV10's own states, and needn't suit a method whose value is between others. DFT's are from central differences of 0.03 Å, which soften the turning of an X–H, so that a free H₂'s or HF's reads up to about 200i cm⁻¹. "}, "known_errors": ["This sort of step hasn't been checked against measurements. Where 17 of our saddles' energies from the gas were set against experiments, mostly for small molecules on silicon and metals, r²SCAN+rVV10 was off by 0.38 eV on average (70% of their mean size), and too low in 16. On the same structures the error was 0.30 eV (55%) in rev-vdW-DF2, 0.28 eV (51%) in RPBE. These checks, and any counts of repeated searches, are from calculations in our DFT code, another code. On our DFT code's structures for 81 cases, VASP's barriers and energies differed from that code's by a mean 0.016 eV in r²SCAN+rVV10 (1.4% of their mean size), by 0.009 eV or less in HSE06-D3(BJ) and RPBE (under 1%), and by 0.031 eV in rev-vdW-DF2 (3%). In the 38 quickest of 64 cases that were repeated whole, r²SCAN+rVV10's values differed by a median 0.013 eV (1%). But three of those searches ended with another path or site, and had values up to fourfold, or 1.5 eV, apart.", "In 97 random steps of this kind, searched with one potential, a second search with twice the tries found a path more than 0.1 eV lower, or one with no barrier, in 16, where barriers averaged 0.9 eV. Three slower ones hadn't ended, and neither search can find a mechanism that wasn't among its routes.", "In our DFT code, a finer k-mesh moved barriers and reaction energies by under 0.01 eV on average (under 1%), and by 0.17 eV at most.", "Energies are electronic ones, extrapolated to no smearing, with no zero-point, thermal or entropy terms and no spin–orbit coupling. They hold for this slab and coverage, and the slab's size wasn't varied for this case."], "doubts": ["Some of these results are doubtful; see the notes after them."], "reacting_bonds": {"site_and_mechanism": "in place of an NH₂ bonded to one Si, with the molecule's hydrogen going straight to the NH₂", "bonds_to_form": ["H122–N112", "Si84–S121"], "bonds_to_break": ["S121–H122"], "bonds_free_to_break_or_stay": ["Si84–N112"]}, "outcome": "One saddle was found on the path.", "values": [{"quantity": "barrier", "definition": "The energy of the saddle less that of the adsorbed complex. The path itself starts 0.18 eV above the latter, and no barrier between those two was calculated.", "eV": {"r²SCAN+rVV10": 0.82, "CCSD(T) on a cluster": 1.01, "HSE06-D3(BJ)": 0.82, "rev-vdW-DF2": 0.79, "RPBE": 0.95, "ωB97M-V on a cluster": 0.92}, "agreement": "The slab's 3 methods with dispersion span 0.03 eV, or 4% of r²SCAN+rVV10's value.", "zero_point_term_to_add_eV": {"r²SCAN+rVV10": 0.1}}, {"quantity": "saddle's energy from the gas", "definition": "The energy of the saddle less that of the reactants apart. It's negative where the saddle lies below the gas's level.", "eV": {"r²SCAN+rVV10": 0.36, "CCSD(T) on a cluster": 0.52, "HSE06-D3(BJ)": 0.33, "rev-vdW-DF2": 0.36, "RPBE": 0.91, "ωB97M-V on a cluster": 0.43}, "agreement": "The slab's 3 methods with dispersion agree on the sign, and span 0.03 eV, or 8% of r²SCAN+rVV10's value. RPBE, without dispersion, has the same sign as r²SCAN+rVV10.", "zero_point_term_to_add_eV": {"r²SCAN+rVV10": 0.16}}, {"quantity": "reverse barrier", "definition": "The energy of the saddle less that of the path's end.", "eV": {"r²SCAN+rVV10": 0.1, "CCSD(T) on a cluster": 0.11, "HSE06-D3(BJ)": 0.1, "rev-vdW-DF2": 0.12, "RPBE": 0.07, "ωB97M-V on a cluster": 0.1}, "agreement": "The slab's 3 methods with dispersion span 0.02 eV.", "zero_point_term_to_add_eV": {"r²SCAN+rVV10": -0.04}}, {"quantity": "adsorption energy", "definition": "The energy of the adsorbed complex less that of the reactants apart. It's negative where the gas binds, before it reacts. Only places near the reacting sites were searched.", "eV": {"r²SCAN+rVV10": -0.47, "CCSD(T) on a cluster": -0.49, "HSE06-D3(BJ)": -0.49, "rev-vdW-DF2": -0.43, "RPBE": -0.03, "ωB97M-V on a cluster": -0.49}, "agreement": "The slab's 3 methods with dispersion agree on the sign, and span 0.06 eV, or 13% of r²SCAN+rVV10's value.", "zero_point_term_to_add_eV": {"r²SCAN+rVV10": 0.06}}, {"quantity": "reaction energy", "definition": "The energy of the products apart less that of the reactants apart. It's negative where the step releases energy. The surface after was relaxed from this path's end, and may not be in its lowest form.", "eV": {"r²SCAN+rVV10": 0.05, "CCSD(T) on a cluster": 0.07, "HSE06-D3(BJ)": -0.02, "rev-vdW-DF2": 0.04, "RPBE": 0.05, "ωB97M-V on a cluster": 0.06}, "agreement": "The slab's 3 methods with dispersion lie on both sides of zero, and span 0.07 eV. RPBE, without dispersion, has the same sign as r²SCAN+rVV10.", "zero_point_term_to_add_eV": {"r²SCAN+rVV10": 0.07}}, {"quantity": "reaction energy to the lowest product found", "definition": "The same equation's energy, to the lowest product of a separate search over sites and conformers, which a learned potential proposed and DFT relaxed. No path to that product was calculated. This case's series take this value. Its route or site, before it relaxed: in place of an NH₂ bonded to one Si, with the molecule's proton passed on by an NH₂ bonded to one Si. In it Si84 is bonded to O88, O79, O60 and S121; N99 is bonded to H107, H122 and Si75; S121 is bonded to H123 and Si84; H122 is bonded to N99.", "eV": {"r²SCAN+rVV10": -0.05, "HSE06-D3(BJ)": -0.12, "rev-vdW-DF2": -0.08, "RPBE": -0.04}, "agreement": "The slab's 3 methods with dispersion agree on the sign, and span 0.07 eV. RPBE, without dispersion, has the same sign as r²SCAN+rVV10."}, {"quantity": "reaction energy before anything leaves", "definition": "The energy of the path's end less that of the reactants apart.", "eV": {"r²SCAN+rVV10": 0.25, "CCSD(T) on a cluster": 0.41, "HSE06-D3(BJ)": 0.23, "rev-vdW-DF2": 0.24, "RPBE": 0.85, "ωB97M-V on a cluster": 0.33}, "agreement": "The slab's 3 methods with dispersion agree on the sign, and span 0.02 eV, or 8% of r²SCAN+rVV10's value. RPBE, without dispersion, has the same sign as r²SCAN+rVV10.", "zero_point_term_to_add_eV": {"r²SCAN+rVV10": 0.2}}, {"quantity": "desorption energy of what leaves", "definition": "The energy of the products apart less that of the path's end. It includes the surface's relaxation afterwards, and no barrier to it was searched for.", "eV": {"r²SCAN+rVV10": -0.2, "CCSD(T) on a cluster": -0.35, "HSE06-D3(BJ)": -0.25, "rev-vdW-DF2": -0.2, "RPBE": -0.8, "ωB97M-V on a cluster": -0.27}, "agreement": "The slab's 3 methods with dispersion agree on the sign, and span 0.05 eV, or 25% of r²SCAN+rVV10's value. RPBE, without dispersion, has the same sign as r²SCAN+rVV10.", "zero_point_term_to_add_eV": {"r²SCAN+rVV10": -0.12}}], "rate_constants": {"about": "log₁₀ of rates in s⁻¹ over one saddle at one site, by harmonic transition-state theory. Each takes its method's energies, and r²SCAN+rVV10's quantum vibrations of the atoms that the zero-point terms cover, with those under 50 cm⁻¹ raised to that. The spread is that of the methods with dispersion. It isn't the whole error, since tunnelling, other paths, anharmonic motion and the other atoms' entropy are left out. None is given where a barrier is too low for the theory, or from a molecule that the method binds by under 3kT. They haven't been checked against measurements, and aren't rates of growth or etching.", "tables": [{"of": "From the gas over the saddle. It's for a free site and an ideal gas at 1 Torr, and holds while adsorbed molecules mostly desorb again. None is given where they would mostly fill the site.", "rates": [{"celsius": 100, "log10_per_second": {"r²SCAN+rVV10": -5.0, "CCSD(T) on a cluster": -7.3, "HSE06-D3(BJ)": -4.6, "rev-vdW-DF2": -5.0, "RPBE": -12.5, "ωB97M-V on a cluster": -6.0}, "spread_in_decades": 2.7}, {"celsius": 200, "log10_per_second": {"r²SCAN+rVV10": -3.6, "CCSD(T) on a cluster": -5.4, "HSE06-D3(BJ)": -3.3, "rev-vdW-DF2": -3.6, "RPBE": -9.5, "ωB97M-V on a cluster": -4.4}, "spread_in_decades": 2.1}, {"celsius": 300, "log10_per_second": {"r²SCAN+rVV10": -2.6, "CCSD(T) on a cluster": -4.1, "HSE06-D3(BJ)": -2.4, "rev-vdW-DF2": -2.7, "RPBE": -7.5, "ωB97M-V on a cluster": -3.3}, "spread_in_decades": 1.7}, {"celsius": 400, "log10_per_second": {"r²SCAN+rVV10": -2.0, "CCSD(T) on a cluster": -3.2, "HSE06-D3(BJ)": -1.8, "rev-vdW-DF2": -2.0, "RPBE": -6.1, "ωB97M-V on a cluster": -2.5}, "spread_in_decades": 1.4}]}, {"of": "From the adsorbed complex over the saddle. The molecule can desorb instead, so this doesn't rank gases by how readily they react.", "rates": [{"celsius": 100, "log10_per_second": {"r²SCAN+rVV10": -0.6, "CCSD(T) on a cluster": -3.1, "HSE06-D3(BJ)": -0.6, "rev-vdW-DF2": -0.2, "RPBE": null, "ωB97M-V on a cluster": -1.9}, "spread_in_decades": 2.9}, {"celsius": 200, "log10_per_second": {"r²SCAN+rVV10": 1.9, "CCSD(T) on a cluster": -0.1, "HSE06-D3(BJ)": 2.0, "rev-vdW-DF2": 2.3, "RPBE": null, "ωB97M-V on a cluster": 0.9}, "spread_in_decades": 2.4}, {"celsius": 300, "log10_per_second": {"r²SCAN+rVV10": 3.6, "CCSD(T) on a cluster": 1.9, "HSE06-D3(BJ)": 3.6, "rev-vdW-DF2": 3.9, "RPBE": null, "ωB97M-V on a cluster": 2.7}, "spread_in_decades": 2.0}, {"celsius": 400, "log10_per_second": {"r²SCAN+rVV10": 4.7, "CCSD(T) on a cluster": 3.3, "HSE06-D3(BJ)": 4.7, "rev-vdW-DF2": 5.0, "RPBE": null, "ωB97M-V on a cluster": 4.0}, "spread_in_decades": 1.7}]}]}, "notes": ["HSE06-D3(BJ)'s exact exchange is on VASP's coarser grid (PRECFOCK = Fast). "], "states": {"about": "All of these are r²SCAN+rVV10's, unless a key names another method. An atom's number is its place in the cell, and a bonded neighbour is any atom within about 1.3 times the sum of the covalent radii, which at a saddle can be a mere contact. Energies count from the surface before the step, with any arriving gas far away. An imaginary wavenumber is from DFT's curvature along a direction that the optimiser's model gave, so its size is roughly a lower limit. Stiff vibrations are the harmonic ones above 1300 cm⁻¹, of the atoms around the reacting bonds alone. A slab's gap and edges are those of the whole thin slab at its k-points, surface states and underside included, so they aren't the material's own. Where a molecule has no bound empty level, its LUMO is a state of its box. The dipole is the whole cell's, and is positive where its positive end is on top. Bader's charges are from VASP's smooth valence density, in basins that critic2 found, and in tests lay up to 0.23 e from those of our DFT code (about 6% of Si's, and 10% of H's). ", "in_order": [{"state": "the surface before the step", "is": "a minimum", "lengths_Å": {"Si84–N112": 1.71}, "stiff_vibrations_per_cm": [1561, 3466, 3614], "bonded_neighbours_Å": {"Si84": "O79 1.62, O88 1.62, O60 1.63, N112 1.71", "N112": "H120 1.01, H116 1.02, Si84 1.71"}, "bader_charges_e": {"Si84": 3.21, "N112": -1.69}, "gap_eV": {"r²SCAN+rVV10": 5.44, "HSE06-D3(BJ)": 6.06}, "band_edges_from_the_vacuum_eV": {"r²SCAN+rVV10": {"highest_filled": -5.93, "lowest_empty": -0.49}, "HSE06-D3(BJ)": {"highest_filled": -6.69, "lowest_empty": -0.63}}, "dipole_e_Å": 1.29}, {"state": "the arriving gas", "is": "a molecule of H₂S", "lengths_Å": {"S121–H122": 1.34}, "stiff_vibrations_per_cm": [2692, 2705], "bonded_neighbours_Å": {"S121": "H122 1.34, H123 1.34", "H122": "S121 1.34"}, "bader_charges_e": {"S121": 0.12, "H122": -0.06}, "homo_lumo_gap_eV": {"r²SCAN+rVV10": 6.15, "HSE06-D3(BJ)": 6.45}}, {"state": "the adsorbed complex", "is": "a minimum off the path, the lowest that was found with the gas whole, which may lie at another site", "energy_eV": -0.47, "lengths_Å": {"S121–H122": 1.34, "H123–N109": 2.24, "H122–O86": 2.32}, "stiff_vibrations_per_cm": [1558, 2498, 2660, 3472, 3621], "bonded_neighbours_Å": {"O86": "Si62 1.62, Si82 1.63", "N109": "H117 1.01, H113 1.02, Si81 1.70", "S121": "H122 1.34, H123 1.36", "H122": "S121 1.34", "H123": "S121 1.36"}, "bader_charges_e": {"O86": -1.63, "N109": -1.67, "S121": -0.06, "H122": 0.0, "H123": 0.05, "sum over the atoms from the gas": -0.01}, "gap_eV": {"r²SCAN+rVV10": 5.22, "HSE06-D3(BJ)": 5.73}, "dipole_e_Å": 0.97}, {"state": "the path's start", "is": "a minimum", "energy_eV": -0.28, "lengths_Å": {"H122–N112": 2.1, "Si84–S121": 3.97, "S121–H122": 1.37, "Si84–N112": 1.71}}, {"state": "the saddle", "is": "a saddle", "energy_eV": 0.36, "lengths_Å": {"H122–N112": 1.03, "Si84–S121": 2.93, "S121–H122": 2.37, "Si84–N112": 1.83}, "angles_deg": {"S121–H122–N112": 120, "Si84–N112–H122": 108, "H122–S121–Si84": 52, "N112–Si84–S121": 75}, "stiff_vibrations_per_cm": [1399, 1546, 1656, 2648, 2919, 3163, 3254], "bonded_neighbours_Å": {"Si84": "O79 1.61, O88 1.61, O60 1.65, N112 1.83", "N112": "H122 1.03, H120 1.04, H116 1.05, Si84 1.83", "S121": "H123 1.34", "H122": "N112 1.03"}, "bader_charges_e": {"Si84": 3.19, "N112": -1.6, "S121": -0.61, "H122": 0.52}, "gap_eV": {"r²SCAN+rVV10": 3.33, "HSE06-D3(BJ)": 3.75}, "dipole_e_Å": 0.75}, {"state": "the path's end", "is": "a minimum", "energy_eV": 0.25, "lengths_Å": {"H122–N112": 1.02, "Si84–S121": 2.41, "S121–H122": 2.56, "Si84–N112": 1.89}, "stiff_vibrations_per_cm": [1426, 1613, 1662, 2660, 2966, 3111, 3476], "bonded_neighbours_Å": {"Si84": "O79 1.63, O88 1.64, O60 1.71, N112 1.89, S121 2.41", "N112": "H122 1.02, H120 1.04, H116 1.05, Si84 1.89", "S121": "H123 1.34, Si84 2.41", "H122": "N112 1.02"}, "bader_charges_e": {"Si84": 3.14, "N112": -1.55, "S121": -0.6, "H122": 0.48}, "gap_eV": {"r²SCAN+rVV10": 4.0, "HSE06-D3(BJ)": 4.4}, "dipole_e_Å": 1.13}, {"state": "the surface after the step", "is": "a minimum", "lengths_Å": {"Si84–S121": 2.13}, "stiff_vibrations_per_cm": [2655], "bonded_neighbours_Å": {"Si84": "O79 1.61, O88 1.62, O60 1.62, S121 2.13", "S121": "H123 1.35, Si84 2.13"}, "bader_charges_e": {"Si84": 3.13, "S121": -0.65}, "gap_eV": {"r²SCAN+rVV10": 5.22, "HSE06-D3(BJ)": 5.81}, "band_edges_from_the_vacuum_eV": {"r²SCAN+rVV10": {"highest_filled": -5.86, "lowest_empty": -0.64}, "HSE06-D3(BJ)": {"highest_filled": -6.6, "lowest_empty": -0.79}}, "dipole_e_Å": 1.07}, {"state": "the leaving gas", "is": "a molecule of NH₃", "lengths_Å": {"H122–N112": 1.01}, "stiff_vibrations_per_cm": [1665, 1666, 3453, 3574, 3577], "bonded_neighbours_Å": {"N112": "H122 1.01, H116 1.01, H120 1.01", "H122": "N112 1.01"}, "bader_charges_e": {"N112": -1.24, "H122": 0.42}, "homo_lumo_gap_eV": {"r²SCAN+rVV10": 6.2, "HSE06-D3(BJ)": 6.76}}]}, "structures": {"about": "Positions in Å of the reacting groups and the atoms that hold them, with the vacuum along +z. The slab is periodic in its plane, so two bonded atoms may be printed a cell apart. The minima and saddles are r²SCAN+rVV10's.", "the path's start": "O60 -0.10 4.75 11.68; O79 -1.58 6.82 12.36; Si84 -0.30 5.93 12.79; O88 1.04 6.84 12.84; N112 -0.64 5.39 14.37; H116 -1.61 5.08 14.46; H120 -0.04 4.66 14.74; S121 -0.86 8.58 15.68; H122 -0.69 7.30 15.23; H123 -0.56 8.23 16.94", "the saddle": "O60 -0.15 4.71 11.72; O79 -1.59 6.77 12.34; Si84 -0.30 5.94 12.81; O88 1.15 6.64 12.80; N112 -0.81 4.88 14.21; H116 -1.86 4.85 14.15; H120 -0.48 3.90 14.18; S121 -0.66 7.77 15.07; H122 -0.62 5.40 15.08; H123 0.43 7.57 15.84", "the path's end": "O60 -0.12 4.73 11.80; O79 -1.59 6.72 12.37; Si84 -0.28 5.97 12.98; O88 1.24 6.57 12.78; N112 -0.87 4.65 14.20; H116 -1.92 4.71 14.13; H120 -0.61 3.66 14.00; S121 -0.51 7.45 14.87; H122 -0.65 4.92 15.15; H123 0.67 7.19 15.45"}, "notes_on_the_results": {"doubts": ["The products apart lie below the path's end, so the surface or the molecule has rearranged, and the desorption energy is no plain binding energy.", "At the path's end what is to leave is still bonded to an overfull atom (Si84–N112). No sound way on from there was found, so a higher saddle may follow."]}, "run_times": ["search for the step's paths with the learned potential PET-MAD and D3(BJ) (123 atoms): 6,456 s on 16 vCPUs (AMD EPYC).", "first guesses at the step's saddles with the learned potential PET-MAD and D3(BJ) (123 atoms): 686 s on 16 vCPUs (AMD EPYC).", "searches for saddles and their ends with a learned potential, and not DFT, 3 runs (123 atoms): 29 to 203 s each on one shared H100.", "relaxations with a learned potential, and not DFT, 2 runs (119 to 123 atoms): 34 to 38 s each on one shared H100.", "checks of the proposed structures with the learned potential PET-MAD and D3(BJ), 2 runs (123 atoms): 71 to 172 s each on 8 vCPUs (AMD EPYC, Intel Xeon).", "search for the lowest product with the learned potential PET-MAD and D3(BJ) (123 atoms): 483 s on 16 vCPUs (AMD EPYC).", "single points of a molecule or a capped cluster in HSE06-D3(BJ), ωB97M-V, r²SCAN+rVV10, in a triple-zeta basis, in PySCF, 7 runs (3 to 13 atoms): 9 to 91 s each on 8 vCPUs (AMD EPYC, Intel Xeon).", "CCSD(T) of a molecule or a capped cluster in a triple-zeta basis, with MP2 in a quadruple-zeta one, in PySCF, 7 runs (3 to 13 atoms): 7 to 147 s each on 8 vCPUs (AMD EPYC, Intel Xeon)."]}